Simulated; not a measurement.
{"formula": "Ni", "space_group": "Fm-3m", "property": "relaxed structure and ground state", "method": {"name": "vdW-DF-cx", "program": "VASP 6.6.1", "in_general": "The crystal is relaxed with density functional theory in VASP, a plane-wave PAW code, using vdW-DF-cx, a nonlocal van der Waals functional, with spin. DFT starts from a learned potential's guess (PET-MAD or PET-OMat) where that lies near the starting structure, and from the starting structure too where the guess goes far. A few collinear magnetic orders are tried wherever a moment survives, and the relaxation keeps the starting symmetry unless such an order lowers it. All this is at 0 K, for perfectly ordered crystals, without zero-point energy, spin–orbit coupling or a Hubbard U. VASP gives the energies, forces and stresses, and our own optimiser moves the atoms and the cell, with the stress corrected for the finite cutoff.", "caveats": ["This functional's exchange is a GGA's, which makes a magnetic insulator's gap far too narrow, or closes it. In our test rev-vdW-DF2 gave NiCl₂ 1.0 eV, where HSE06 gave 4.2."]}, "notes": ["This functional's exchange is a GGA's, which makes a magnetic insulator's gap far too narrow, or closes it. In our test rev-vdW-DF2 gave NiCl₂ 1.0 eV, where HSE06 gave 4.2."], "structure": {"cell": {"a": 3.473}, "sites": [["Ni", "4a", 0, 0, 0]], "relaxed_in": "vdW-DF-cx", "starting_structure": "a measured one from the Crystallography Open Database", "before_relaxation": {"space_group": "Fm-3m", "cell": {"a": 3.524}, "sites": [["Ni", "4a", 0, 0, 0]]}}, "values": {"volume_Å3_per_atom": 10.47, "density_g_per_cm3": 9.31, "formation_energy_eV_per_atom": 0.0, "band_gap_eV": 0.0, "magnetic_order": "ferromagnetic", "net_spin_moment_μB_per_formula_unit": 0.64, "largest_atomic_spin_moment_μB": 0.68}, "measured": ["Measured at 293 K: a = 3.524 Å (Suh et al., Journal of Materials Science, 1988; COD 9013024). The relaxed volume is 4.3% smaller."], "notes_on_the_results": {"notes": ["Relaxed Ni: space group Fm-3m, 1 atom in the primitive cell, 10.47 Å³ per atom, 9.31 g/cm³", "Neighbours: Ni has 12 Ni at 2.46 Å [cuboctahedron].", "Formation energy: 0.000 eV per atom, from ferromagnetic fcc Ni (space group Fm-3m).", "Magnetism: ferromagnetic, with a net moment of 0.64 μB per formula unit (μ₀M = 0.715 T). The moments within atomic spheres, whose radii are about 0.4 of each atom's shortest bond and so grow with it, are Ni 0.68 μB.", "This is the lowest state found from eight collinear starts. On the structure relaxed from parallel spins, rougher runs with fewer k-points give the states these energies in meV per Ni, by the share of Ni–Ni pairs that are opposed: parallel, 0; 1/4 at 2.45 Å (0.5 μB on Ni), +46; no moments, +53; half at 2.45 Å (0.2 μB on Ni), +57. With each relaxed and with the full k-points, the best other state lies 57 meV per Ni higher. An order that turns over less often, as with two layers up and two down, or unevenly, as with one spin in four, lies closer to parallel spins, at +46 meV per Ni in the rougher runs, but isn't counted as the best other state. The list leaves out further states, from +57 up.", "Band gap (vdW-DF-cx): none, so it is a metal. The density of states at the Fermi level, averaged over about 0.1 eV, is 1.66 per eV per atom. Its spin polarisation is 80%, in favour of the minority spin."]}, "run_times": {"this_calculation": ["VASP, vdW-DF-cx single point, 10 runs (light settings): from 9 s (1 atom, 432 k-points, spin-polarised) to 1.9 min (4 atoms, 1,024 k-points, spin-polarised) on 16 vCPUs, summing to 6.7 min.", "The learned potential PET-OMat, finite-difference Hessian to precondition DFT's relaxation, 3 runs (1 atom): 8 to 12 s each on 4 vCPUs (Intel Xeon), summing to 29 s.", "VASP, vdW-DF-cx relaxation, 3 runs (1 atom, 3 steps): from 25 s (22×22×22 k-mesh) to 64 s (16×16×16 k-mesh, spin-polarised) on 16 vCPUs, summing to 2.4 min.", "VASP, vdW-DF-cx single point with band energies (1 atom, 22×22×22 k-mesh, bands at 298 k-points, spin-polarised): 36 s on 16 vCPUs (Intel Xeon).", "Together these used 2.6 vCPU-hours."]}}